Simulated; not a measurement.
{"film": "amorphous Al₂O₃", "guest": "Be", "charge": "+2", "method": "Plane-wave PAW DFT in our DFT code, at Γ, in fixed periodic cells with one added atom of the guest. Many starts were proposed by a learned potential, and r²SCAN found every structure here, with a cutoff of 330 eV, coarse grids and a held total spin. Energies are single points at those structures, with a free spin and the program's search for lower electronic states, in r²SCAN, r²SCAN+rVV10 and PBEsol at 570 eV, and in HSE06 and DD-PBE0 at 510 eV. (The cutoffs are smooth, and the program's warnings quote their upper ends, 10% higher.) Another method may prefer another site, spin or path than r²SCAN's. DD-PBE0 is PBE0 with 1/ε∞ of exact exchange, here 0.36. A full shell with a wide gap was tested for a magnetic state only in r²SCAN. There is no spin–orbit coupling, and no thermal or zero-point term. A cell's highest filled and lowest empty Kohn–Sham levels are given where they lie at the guest, shifted for its images, which can put them outside the gap.", "cells": "The film is modelled by 6 periodic cells, with no surface, which were chosen from 8 for a low energy and a wide gap. First the learned potential PET-MAD-S 1.6 quenched them from the melt at a median rate of about 60 K/ps, with springs to keep hot anions from pairing. r²SCAN, in an earlier build of our DFT code, then aged each by keeping whichever of over 100 local disturbances lowered it, and r²SCAN+rVV10 relaxed it to zero stress. This record uses 4 of them.", "check_against_measurements": "This film and charge haven't been checked. In the method's main check, which it missed, singly charged ions' barriers in SiO₂ and As₂Se₃ were about a quarter too low. Six looser comparisons were from 56% too low to 31% too high, and four disputed or doubtful measurements were missed by factors of 2 to 9.", "known_errors": "Cells' barriers scatter by a median 21% of their mean. A missed chain leaves a barrier too high, and a missed site too low. Searched twice as hard from another seed, 11 barriers under 2.8 eV moved by a mean of 7% (37% at worst). Higher ones are usually too high: 11 moved by a mean of 12% (39% at worst), mostly downwards. The RPA, at r²SCAN's structures, differed from 113 full shells' barriers by a mean of 4%, and VASP's r²SCAN from 14 barriers by 1%. In cells four times as large, 9 barriers at charge +1 moved by a mean of 1.4%, and 3 other saddles weren't found again. Real films have rarer and deeper traps, and other defects, than a few small cells do.", "film_alone": {"atoms_in_a_cell": {"Al": 44, "O": 66}, "density_g_per_cm3": 3.18, "r²SCAN_permittivity_at_Γ_as_a_median_of_three_cells": {"static": 7.99, "optical": 2.79}, "gap_at_Γ_eV": {"r²SCAN": 4.46, "r²SCAN+rVV10": 4.38, "PBEsol": 3.7, "HSE06": 5.53, "DD-PBE0": 7.41}}, "definitions": "A cell's barrier is the highest top on the lowest chain of hops found that takes the guest from its lowest site to a site at least 10 Å away, and counts from the lowest site. The search, in r²SCAN, pulled the guest from the low sites in many directions, ran elastic bands between some of them, converged the saddles that mattered, and relaxed to both sides of each. The other methods were run only at the first site and r²SCAN's one or two highest tops, so they can miss their own highest. It's that atom's own barrier, with no field and no other defect. The charge is the whole cell's, and the barrier has no correction for its images. The film's strain energy is that of its atoms as they stand, with the guest taken away, over the untouched film. Its lasting change compares the last site with the first, each emptied and relaxed. Two of the film's atoms count as bonded up to 0.33 Å over their covalent radii's sum, unless both are Si, Ge, B or P and they share two or more N, O or C neighbours. A bond is listed as broken or made only if their distance also changes by over 0.5 Å, and a metal's contacts with metals, Si or Ge aren't listed.", "this_charge's_mean_energy_over_the_stablest_at_mid-gap_eV": {"r²SCAN": 0.0, "HSE06": 0.0}, "methods_spread_percent_of_r²SCAN's": 6, "methods_agree_on_the_cells'_order": false, "by_cell": {"cell 1": {"search": "15 paths that a learned potential proposed, 302 pulls and 18 bands met 172 sites and 65 converged saddles, in 12,427 force calls, of which the last 3,767 gained little or nothing.", "r²SCAN": {"lowest_site": {"film's_bonds_changed": {"broken": {"Al–O": 4}, "made": {"Al–O": 3}}, "neighbours_Å": "O 1.55, O 1.61, O 1.62", "guest's_Bader_charge_e": 1.77, "cell's_moment_μB": 0, "film's_strain_energy_eV": 3.82, "atoms_within_3.6_Å_of_the_guest_xyz": "O 0.79 -1.09 0.77; O -1.55 0.32 -0.34; O 0.53 1.27 -0.87; Al -1.11 1.49 -1.64; O 1.99 -0.72 -1.64; Al 2.56 -1.24 0.05; Al -2.61 0.58 1.03; Al 0.98 2.84 -0.05; O -1.85 -0.30 2.36; O 3.00 0.57 0.18; Al 2.37 1.06 -1.69; Al 0.37 -2.51 1.79; O 1.55 2.46 1.52; O -0.69 3.38 0.29; O -1.36 0.60 -3.15; O -2.43 -2.65 0.09"}, "highest_top": {"distance_from_the_lowest_site_Å": 8.5, "film's_bonds_changed_since_then": {"broken": {"Al–O": 6}, "made": {"Al–O": 8}}, "neighbours_Å": "O 1.57, O 1.64, O 1.83, O 1.83, Al 2.15", "guest's_Bader_charge_e": 1.76, "cell's_moment_μB": 0, "film's_strain_energy_eV": 4.9, "atoms_within_3.6_Å_of_the_guest_xyz": "O 0.64 -0.08 -1.43; O -1.27 -1.04 0.05; O -1.00 1.48 -0.39; O 1.40 0.94 0.73; Al 0.96 1.68 -0.93; O 0.92 -1.63 1.21; Al -0.80 -1.31 1.79; O -0.53 0.44 2.36; Al -2.46 0.45 -0.78; Al -1.07 -1.86 -1.60; Al 2.28 -0.57 1.73; Al 0.93 1.65 2.39; O -2.09 -0.60 -2.28; Al 1.46 -0.97 -2.69; Al -1.36 3.26 0.05; O 0.11 3.21 1.53"}, "hops": [{"top_eV": 1.79, "neighbours_at_the_top_Å": "O 1.59, O 1.62, O 1.73", "next_site_eV": 1.52, "neighbours_there_Å": "O 1.61, O 1.62, O 1.74, O 1.79, Al 2.19", "guest_moves_Å": 1.8, "film's_largest_move_Å": 1.4, "lesser_sites_passed": 2}, {"top_eV": 2.22, "neighbours_at_the_top_Å": "O 1.57, O 1.63, O 1.95, O 2.02", "next_site_eV": 0.82, "neighbours_there_Å": "O 1.49, O 1.54, O 1.59", "guest_moves_Å": 3.3, "film's_largest_move_Å": 1.2, "lesser_sites_passed": 2}, {"top_eV": 2.32, "neighbours_at_the_top_Å": "O 1.49, O 1.60, O 1.61", "next_site_eV": 1.61, "neighbours_there_Å": "O 1.52, O 1.58, O 1.62", "guest_moves_Å": 1.3, "film's_largest_move_Å": 1.2, "lesser_sites_passed": 1}, {"top_eV": 2.13, "neighbours_at_the_top_Å": "O 1.47, O 1.50", "next_site_eV": 0.68, "neighbours_there_Å": "O 1.60, O 1.62, O 1.63, O 1.81", "guest_moves_Å": 1.8, "film's_largest_move_Å": 0.5}, {"top_eV": 2.36, "neighbours_at_the_top_Å": "O 1.57, O 1.64, O 1.83, O 1.83, Al 2.15", "next_site_eV": 1.24, "neighbours_there_Å": "O 1.56, O 1.64, O 1.66, O 1.68", "guest_moves_Å": 3.3, "film's_largest_move_Å": 1.1, "lesser_sites_passed": 4}, {"top_eV": 1.98, "neighbours_at_the_top_Å": "O 1.58, O 1.61, O 1.64, O 1.89", "next_site_eV": 1.98, "neighbours_there_Å": "O 1.59, O 1.63, O 1.65, O 1.79", "guest_moves_Å": 0.8, "film's_largest_move_Å": 0.7}], "film's_bonds_changed_at_the_end": {"broken": {"Al–O": 8}, "made": {"Al–O": 9}}, "lasting_change_in_the_film_eV": 0.42}}, "cell 2": {"search": "12 paths that a learned potential proposed, 234 pulls and 12 bands met 139 sites and 48 converged saddles, in 9,844 force calls, of which the last 4,804 gained little or nothing.", "r²SCAN": {"lowest_site": {"film's_bonds_changed": {"broken": {"Al–O": 1}, "made": {"Al–O": 1}}, "neighbours_Å": "O 1.55, O 1.62, O 1.66, O 1.67", "guest's_Bader_charge_e": 1.75, "cell's_moment_μB": 0, "film's_strain_energy_eV": 3.44, "atoms_within_3.6_Å_of_the_guest_xyz": "O 0.02 -0.09 -1.54; O 1.14 -0.79 0.83; O -1.54 -0.49 0.38; O 0.39 1.61 0.24; Al 1.55 0.88 1.64; Al 0.21 1.64 -1.90; Al -1.61 -0.74 -1.82; Al -2.17 0.89 1.42; Al 2.38 -1.51 -0.41; Al 0.52 -2.64 1.48; O 3.04 0.14 -0.86; Al -2.28 -2.19 0.36; O -2.69 0.58 -1.98; O -0.03 -1.66 2.99; O -1.29 1.85 2.68; O 1.60 -3.14 0.14; O -1.08 2.90 -1.70; O -2.36 -2.28 -1.37; O -1.07 -3.27 0.95; Al 0.73 3.47 0.56"}, "highest_top": {"distance_from_the_lowest_site_Å": 8.2, "film's_bonds_changed_since_then": {"broken": {"Al–O": 2}, "made": {"Al–O": 1}}, "neighbours_Å": "O 1.58, O 1.61, O 1.75, O 1.99, O 2.13", "guest's_Bader_charge_e": 1.76, "cell's_moment_μB": 0, "film's_strain_energy_eV": 5.55, "atoms_within_3.6_Å_of_the_guest_xyz": "O 1.01 -0.51 -1.10; O -1.32 -0.40 0.82; O 0.34 1.66 0.45; O 1.29 -0.47 1.44; O -1.52 0.72 -1.30; Al -1.35 1.37 1.07; Al 2.02 0.93 0.75; Al 0.61 -2.22 -1.20; Al -1.92 -0.89 -1.88; O 0.39 -2.79 0.38; Al 0.73 -2.06 2.06; O -0.58 -2.02 -2.46; Al 2.72 -0.69 -1.61; Al -2.97 -1.20 0.84; O -1.17 1.32 2.81; O 3.10 0.90 -0.81; O -2.63 -1.98 -0.75; Al -1.90 2.17 -2.14"}, "hops": [{"top_eV": 2.7, "neighbours_at_the_top_Å": "O 1.60, O 1.64, O 1.77, O 1.85", "next_site_eV": 1.19, "neighbours_there_Å": "O 1.60, O 1.63, O 1.67, O 1.69", "guest_moves_Å": 2.6, "film's_largest_move_Å": 1.3, "lesser_sites_passed": 2}, {"top_eV": 1.8, "neighbours_at_the_top_Å": "O 1.54, O 1.59, O 1.67", "next_site_eV": 1.04, "neighbours_there_Å": "O 1.56, O 1.56, O 1.76, O 1.90", "guest_moves_Å": 1.8, "film's_largest_move_Å": 1.8, "lesser_sites_passed": 2}, {"top_eV": 2.43, "neighbours_at_the_top_Å": "O 1.61, O 1.69, O 1.95, O 1.95", "next_site_eV": 2.17, "neighbours_there_Å": "O 1.61, O 1.66, O 1.78, O 1.80", "guest_moves_Å": 2.1, "film's_largest_move_Å": 1.1, "lesser_sites_passed": 2}, {"top_eV": 2.81, "neighbours_at_the_top_Å": "O 1.58, O 1.65, O 1.68", "next_site_eV": 2.45, "neighbours_there_Å": "O 1.62, O 1.67, O 1.72, O 1.73", "guest_moves_Å": 1.5, "film's_largest_move_Å": 1.0, "lesser_sites_passed": 2}, {"top_eV": 2.75, "neighbours_at_the_top_Å": "O 1.61, O 1.64, O 1.68, O 2.12", "next_site_eV": 1.74, "neighbours_there_Å": "O 1.63, O 1.64, O 1.68, O 1.85", "guest_moves_Å": 0.6, "film's_largest_move_Å": 1.2, "lesser_sites_passed": 2}, {"top_eV": 3.06, "neighbours_at_the_top_Å": "O 1.58, O 1.61, O 1.75, O 1.99, O 2.13", "next_site_eV": 0.5, "neighbours_there_Å": "O 1.54, O 1.59, O 1.68, O 1.70", "guest_moves_Å": 3.8, "film's_largest_move_Å": 0.8, "lesser_sites_passed": 2}], "film's_bonds_changed_at_the_end": "none", "lasting_change_in_the_film_eV": 0.0}}, "cell 3": {"search": "6 paths that a learned potential proposed, 439 pulls and 18 bands met 205 sites and 68 converged saddles, in 17,237 force calls, of which the last 4,060 gained little or nothing.", "r²SCAN": {"lowest_site": {"film's_bonds_changed": {"broken": {"Al–O": 4}, "made": {"Al–O": 3}}, "neighbours_Å": "O 1.60, O 1.62, O 1.63, O 1.72", "guest's_Bader_charge_e": 1.76, "cell's_moment_μB": 0, "film's_strain_energy_eV": 4.87, "atoms_within_3.6_Å_of_the_guest_xyz": "O 0.68 1.44 0.08; O 1.29 -0.94 -0.29; O -1.01 -0.14 -1.28; O -0.88 -0.01 1.48; Al -0.07 1.64 1.65; Al -0.09 0.04 -2.77; Al 2.42 -0.15 -1.38; Al 1.26 -2.56 0.26; Al -1.48 -1.64 1.97; O 0.21 -2.52 1.65; Al -2.62 0.49 -1.49; O 1.40 1.10 2.62; Al 1.76 2.71 -0.58; O -1.41 2.85 0.93; O 1.58 -0.45 -2.92; O -2.11 -2.71 0.61; O 2.82 1.54 -1.59"}, "highest_top": {"distance_from_the_lowest_site_Å": 4.5, "film's_bonds_changed_since_then": {"broken": {"Al–O": 6}, "made": {"Al–O": 5}}, "neighbours_Å": "O 1.48, O 1.63, O 1.71", "guest's_Bader_charge_e": 1.76, "cell's_moment_μB": 0, "film's_strain_energy_eV": 4.7, "atoms_within_3.6_Å_of_the_guest_xyz": "O -1.44 0.30 0.22; O 1.22 -1.08 -0.14; O 0.92 1.29 0.63; Al 2.25 0.32 -0.29; O 0.24 -0.75 2.20; O -0.09 0.10 -2.35; Al 0.29 0.91 2.33; Al 0.71 -2.12 1.30; Al -2.59 0.34 -1.15; Al -0.48 -1.62 -2.36; O -0.38 -2.82 -1.02; Al 0.63 2.96 0.11; O 2.19 1.37 -1.68; Al -2.65 0.45 1.61; O -0.87 2.97 -0.79; O -2.33 -1.22 -1.90; Al 0.95 1.37 -2.99"}, "hops": [{"top_eV": 0.84, "neighbours_at_the_top_Å": "O 1.53, O 1.55, O 1.71, O 2.04", "next_site_eV": 0.07, "neighbours_there_Å": "O 1.54, O 1.59, O 1.63, O 1.93", "guest_moves_Å": 2.1, "film's_largest_move_Å": 0.9, "lesser_sites_passed": 1}, {"top_eV": 2.17, "neighbours_at_the_top_Å": "O 1.53, O 1.54, O 1.61", "next_site_eV": 1.45, "neighbours_there_Å": "O 1.54, O 1.58, O 1.68, O 1.69", "guest_moves_Å": 3.5, "film's_largest_move_Å": 1.5, "lesser_sites_passed": 4}, {"top_eV": 1.94, "neighbours_at_the_top_Å": "O 1.47, O 1.58, O 1.59, Al 2.14", "next_site_eV": 1.41, "neighbours_there_Å": "O 1.58, O 1.65, O 1.66, O 1.92", "guest_moves_Å": 2.0, "film's_largest_move_Å": 0.8}, {"neighbours_at_the_top_Å": "O 1.48, O 1.63, O 1.71", "next_site_eV": 0.82, "neighbours_there_Å": "O 1.49, O 1.53, O 1.56", "guest_moves_Å": 2.7, "film's_largest_move_Å": 1.3, "lesser_sites_passed": 4}, {"top_eV": 1.48, "neighbours_at_the_top_Å": "O 1.52, O 1.66, O 1.66, O 2.17", "next_site_eV": 0.54, "neighbours_there_Å": "O 1.62, O 1.70, O 1.71, O 1.76", "guest_moves_Å": 3.2, "film's_largest_move_Å": 1.4, "lesser_sites_passed": 4}, {"top_eV": 1.78, "top_is": "a site with next to no barrier beside it", "neighbours_at_the_top_Å": "O 1.54, O 1.74, O 1.81, O 1.81", "next_site_eV": 1.78, "neighbours_there_Å": "O 1.54, O 1.74, O 1.81, O 1.81", "guest_moves_Å": 1.8, "film's_largest_move_Å": 0.9}], "film's_bonds_changed_at_the_end": {"broken": {"Al–O": 6}, "made": {"Al–O": 5}}, "lasting_change_in_the_film_eV": 0.07}}, "cell 4": {"search": "5 paths that a learned potential proposed, 431 pulls and 8 bands met 181 sites and 48 converged saddles, in 14,216 force calls, of which the last 3,675 gained little or nothing.", "r²SCAN": {"lowest_site": {"film's_bonds_changed": {"broken": {"Al–O": 5}, "made": {"Al–O": 3}}, "neighbours_Å": "O 1.50, O 1.55, O 1.57", "guest's_Bader_charge_e": 1.75, "cell's_moment_μB": 0, "film's_strain_energy_eV": 3.1, "atoms_within_3.6_Å_of_the_guest_xyz": "O 1.49 0.14 0.12; O -0.86 0.38 -1.23; O -1.01 -0.76 0.93; Al -1.88 -1.35 -0.64; Al -0.76 -0.21 2.64; Al 2.11 0.51 1.75; Al -0.22 -0.34 -2.86; O -1.00 -1.83 -2.11; O 1.39 -1.17 -2.35; Al 2.76 -0.51 -1.04; Al -2.44 1.16 -1.44; O 0.92 0.13 2.96; O 0.37 -3.11 0.06; O -0.18 2.87 1.55; O 0.19 3.15 -1.18; O -3.35 -0.30 -0.87; Al -1.01 3.33 0.05; O -2.52 2.42 -0.26; O 0.43 1.32 -3.29; Al 0.48 -2.87 -2.09; O 2.94 -2.05 -0.17"}, "highest_top": {"distance_from_the_lowest_site_Å": 3.0, "film's_bonds_changed_since_then": {"broken": {"Al–O": 4}, "made": {"Al–O": 2}}, "neighbours_Å": "O 1.54, O 1.54, O 1.61", "guest's_Bader_charge_e": 1.76, "cell's_moment_μB": 0, "film's_strain_energy_eV": 5.63, "atoms_within_3.6_Å_of_the_guest_xyz": "O -1.43 0.42 -0.37; O 1.46 -0.38 -0.35; O -0.27 -0.87 1.33; O 0.94 1.68 1.17; Al -1.97 -0.27 1.14; Al 1.29 -1.71 0.91; Al 2.42 1.01 0.09; O -0.34 -1.56 -2.27; Al -0.26 1.81 2.44; Al -0.23 -0.09 -3.08; O -1.86 1.01 2.32; Al -2.79 0.83 -1.42; O 0.29 -3.21 0.88; O -1.71 0.85 -2.87; O 1.29 0.87 -3.10; Al -1.01 -2.72 1.99; O -2.61 -1.85 1.62"}, "hops": [{"top_eV": 2.16, "top_is": "a site with next to no barrier beside it", "neighbours_at_the_top_Å": "O 1.60, O 1.60, O 1.60, O 1.83", "next_site_eV": 1.57, "neighbours_there_Å": "O 1.55, O 1.63, O 1.67, O 1.68", "guest_moves_Å": 2.9, "film's_largest_move_Å": 1.3, "lesser_sites_passed": 3}, {"top_eV": 2.44, "neighbours_at_the_top_Å": "O 1.54, O 1.54, O 1.61", "next_site_eV": 1.18, "neighbours_there_Å": "O 1.54, O 1.57, O 1.57", "guest_moves_Å": 2.0, "film's_largest_move_Å": 1.3}, {"top_eV": 2.02, "neighbours_at_the_top_Å": "O 1.55, O 1.67, O 1.75, O 1.90", "next_site_eV": 0.59, "neighbours_there_Å": "O 1.59, O 1.68, O 1.69, O 1.80", "guest_moves_Å": 1.6, "film's_largest_move_Å": 1.5}, {"top_eV": 1.42, "neighbours_at_the_top_Å": "O 1.48, O 1.51", "next_site_eV": 0.23, "neighbours_there_Å": "O 1.52, O 1.61, O 1.64", "guest_moves_Å": 2.8, "film's_largest_move_Å": 0.6, "lesser_sites_passed": 2}, {"top_eV": 1.61, "neighbours_at_the_top_Å": "O 1.57, O 1.58, O 1.76, O 2.22", "next_site_eV": 0.85, "neighbours_there_Å": "O 1.54, O 1.58, O 1.59", "guest_moves_Å": 4.8, "film's_largest_move_Å": 1.1, "lesser_sites_passed": 5}, {"top_eV": 2.14, "neighbours_at_the_top_Å": "O 1.51, O 1.59, O 1.81, O 2.13, Al 2.26", "next_site_eV": 1.47, "neighbours_there_Å": "O 1.56, O 1.59, O 1.60", "guest_moves_Å": 1.4, "film's_largest_move_Å": 0.9}], "film's_bonds_changed_at_the_end": {"broken": {"Al–O": 5}, "made": {"Al–O": 4}}, "lasting_change_in_the_film_eV": 0.17}}}, "run_times": ["further relaxations at one charge, in r²SCAN at the searches' cutoff, in our DFT code, 4 runs (111 atoms): 739 to 1,321 s each on 8 vCPUs (AMD EPYC, AMD EPYC 9755, Intel Xeon).", "a stretch of the search for hops, in r²SCAN at the searches' cutoff, in our DFT code, 10 runs (111 atoms): 100 to 7,493 s each on 16 vCPUs (AMD EPYC, Intel Xeon, Intel Xeon 6975P-C).", "searches for saddles and their ends with a learned potential, and not DFT, 8 runs (111 atoms): 329 to 617 s each on one shared H100.", "saddles from proposed paths, in r²SCAN at the searches' cutoff, in our DFT code, 4 runs (111 atoms): 1,194 to 6,711 s each on 8 vCPUs (AMD EPYC, Intel Xeon).", "bands that could complete a lower chain, in r²SCAN at the searches' cutoff, in our DFT code, 4 runs (111 atoms): 24 to 41 s each on one H100.", "single points in r²SCAN, with the search for lower states, in our DFT code, 16 runs (110 to 111 atoms): 63 to 599 s each on 8 vCPUs (AMD EPYC, AMD EPYC 9755, Intel Xeon, Intel Xeon 6975P-C).", "single points in r²SCAN, then r²SCAN+rVV10, then PBEsol, with the search for lower states, in our DFT code, 10 runs (111 atoms): 50 to 80 s each on 8 vCPUs (AMD EPYC, AMD EPYC 9755, Intel Xeon).", "single points in HSE06, then DD-PBE0, with the search for lower states, in our DFT code, 10 runs (111 atoms): 13 to 21 s each on one H100.", "relaxations of the film with the guest taken out, in r²SCAN at the searches' cutoff, in our DFT code, 4 runs (110 atoms): 129 to 903 s each on 4 vCPUs (AMD EPYC 9755, Intel Xeon).", "a stretch of the search for hops, in r²SCAN at the searches' cutoff, in our DFT code (111 atoms): 326 s on one H100."]}